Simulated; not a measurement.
{"formula": "LaYZn2As2O2", "space_group": "P4mm", "property": "point defect", "of": {"defect": "Li on Zn's site"}, "method": {"name": "DD-RSH-CAM supercell at one k-point, with the atoms held where r²SCAN left them after a search in PBEsol, and corrected for its size", "program": "VASP 6.6.1, with our DFT code for the band gap and the permittivities, and pydefect 0.10.1 for the correction", "known_error": "Four deep acceptors' levels were 0.4 to 1.2 eV deeper than measured."}, "notes": ["Charges from +1 to −1 were calculated, in a supercell of 64 atoms whose images lie 11.4 Å apart. There, at one mean-value k-point, away from Γ, VASP relaxed eight defect structures with PBEsol, and then, with r²SCAN, the best at each charge that the defect held. A relaxation stops, often at its first step in the second functional, once it is predicted to gain under 4 meV more in the first or 8 meV in the second, and that gain is counted. One that runs out of steps may have up to 50 meV left. The size correction (after Kumagai and Oba) uses a static permittivity of 19 to 28 by axis.", "Only the nearest neighbours are listed, so longer bonds may be left out.", "The remaining notes are on the crystal's structure and ground state.", "The gap in r²SCAN is typically 20 to 30% too narrow, by our tests."], "caution": "Some of these results are doubtful; see the notes after them.", "values": {"host_band_gap_eV": 1.78, "stable_charges": [0, -1], "transition_levels": [{"charges": "0/-1", "above_valence_band_eV": 0.01, "below_conduction_band_eV": 1.77, "kind": "shallow acceptor"}]}, "structure": {"cell": {"a": 4.014, "c": 9.005}, "sites": [["La", "1a", 0, 0, 0], ["Y", "1b", 0.5, 0.5, 0.2555], ["Zn", "2c", 0.5, 0, 0.6294], ["As", "1a", 0, 0, 0.456], ["As", "1b", 0.5, 0.5, 0.8042], ["O", "2c", 0.5, 0, 0.1415]], "relaxed_in": "r²SCAN", "starting_structure": "a calculated one from the Open Quantum Materials Database"}, "ground_state": {"method": "r²SCAN", "program": "our DFT code", "energy_above_hull_meV_per_atom": 10, "magnetic_order": "none"}, "notes_on_the_results": {"notes": ["VASP then ran DD-RSH-CAM on two of the defect's structures and on the perfect cell, with the atoms held. Those are the states that were stable in r²SCAN or might become so, and the hybrid hasn't tested any other charge. The valence-band top is the perfect cell's highest level, moved by r²SCAN's step from its k-point to the true top, and the gap of 1.8 eV is DD-RSH-CAM's by our DFT code. DD-RSH-CAM's share of exact exchange falls from 100% at short range to 11% at long range, which is the inverse of the crystal's electronic permittivity, and is half way between at 0.4 Å.", "As the Fermi level rises through the gap, the defect's charge goes from 0 to −1. (0/−1) is shallow: no deeper state of its hole was found, and a hydrogen-like model with a calculated band mass of 0.63 free-electron masses binds it by roughly 0.014 eV. No positive state was found to be stable in the gap.", "Counting from the valence-band top, the study from r²SCAN's energies, in HSE06's gap of 1.6 eV, has (0/−1) shallow, about 0.014 eV from the valence-band top by a hydrogen-like model.", "At a charge of −1, it has 4 As at 2.59 Å and 4 Zn at 2.78 Å, where Zn had 4 As at 2.55 Å and 4 Zn at 2.84 Å.", "In DD-RSH-CAM some of the charge is in a band at a charge of 0, so that state is left out.", "These further numbers aren't settled. A state at a charge of 0 isn't counted, since some of the charge is in a band. If it is counted, then by DD-RSH-CAM's own states, at 0 and −1, (0/−1) lies 0.25 eV above the valence-band top. The energy of so spread a hole depends on the cell. At its one k-point, the perfect crystal's highest filled level lies 0.10 eV below the valence-band top, and the hole gains up to 0.20 eV by exchange with itself.", "A shallow level's depth isn't the hybrid's own, since the model takes its mass and permittivity from the study in r²SCAN. In our tests on nine oxides of Zn, Cd or main-group metals, DD-RSH-CAM's gap was always wider than the measured one, by 0.7 eV on average. So this gap may be too wide, and levels may lie nearer one edge or both than is given."]}, "run_times": {"this_property": ["Our DFT code, r²SCAN DFPT permittivity and Born charges with their ground state (8 atoms, 144 k-points, 486-point k-mesh for the density and further k-points of its own for the field's response): 63 s on 16 vCPUs (AMD EPYC).", "Our DFT code, RPA@r²SCAN dielectric matrix at one q-point with its ground state (8 atoms, 4 k-points, 1,302 empty bands, 150 eV screening cutoff): 29 s on 16 vCPUs (Intel Xeon).", "Our DFT code, DD-RSH-CAM single point (8 atoms, 147 k-points): 67 s on 16 vCPUs (Intel Xeon).", "Our DFT code, DD-RSH-CAM's screened stand-in single point with band energies (8 atoms, 147 k-points, bands at 1 k-point): 1.9 min on 16 vCPUs (Intel Xeon).", "Our DFT code, r²SCAN single point (8 atoms, 64 k-points): 22 s on 4 vCPUs (Intel Xeon).", "Our DFT code, HSE06 single point with band energies (8 atoms, 147 k-points, bands at 1 k-point): 1.8 min on 16 vCPUs (Intel Xeon).", "Our DFT code, r²SCAN single point with band energies (8 atoms, 128 k-points, bands at 4 k-points): 14 s on 4 vCPUs (Intel Xeon).", "Our DFT code, r²SCAN DFPT Γ-point phonons, permittivity and Born charges with their ground state (8 atoms, 144 k-points, 486-point k-mesh for the density and further k-points of its own for the field's response): 90 s on 16 vCPUs (Intel Xeon).", "pydefect, finite-size charge corrections, 8 runs: 1 to 4 s each on 4 vCPUs, summing to 20 s.", "Its runs, timed or not, include those on the perfect crystal, and the semilocal search for the defect's structures."]}}